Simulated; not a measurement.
{"formula": "CaMnOS", "space_group": "Cmc2_1", "property": "refractive index and optical absorption", "method": {"name": "r²SCAN by independent particles, moved to HSE06's gap, without excitons, local fields, phonons or spin–orbit coupling", "program": "dft", "known_error": "We have no test on magnets, and in our tests on 54 other crystals with direct gaps over 1.2 eV, it missed the refractive index measured below the gap by 3% on average."}, "notes": ["In a magnet one shift for all transitions is crude, and those within an ion's own shell, which colour many such crystals, are missing.", "The onsets share the error of HSE06's gap. In our tests on 44 magnetic insulators of 3d metals, HSE06 missed the measured gap, mostly an edge of absorption, by 0.7 eV on average, and was usually too wide.", "The remaining notes are on the crystal's structure and ground state.", "r²SCAN can choose the wrong magnetic order, or give one to a crystal that really has none."], "caution": "Some of these results are doubtful; see the notes after them.", "structure": {"cell": {"a": 3.765, "b": 13.369, "c": 5.754}, "sites": [["Ca", "4a", 0, 0.1643, 0], ["Mn", "4a", 0, 0.4408, 0.0922], ["O", "4a", 0, 0.429, 0.4382], ["S", "4a", 0, 0.1675, 0.4936]], "relaxed_in": "r²SCAN", "starting_structure": "a calculated one from the Open Quantum Materials Database"}, "values": {"refractive_index_at_long_wavelengths": 2.11, "electronic_permittivity": 4.45, "refractive_index_at_589_nm": 2.19, "refractive_index_at_589_nm_by_polarisation": {"along a": 2.27, "along b": 2.16, "along c": 2.14}, "birefringence_at_long_wavelengths": 0.107, "birefringence_at_589_nm": 0.133, "abbe_number": 18, "onset_of_direct_absorption_at_1_per_μm_eV": 3.91, "onset_above_band_gap_eV": 0.16, "onset_of_direct_absorption_at_10_per_μm_eV": 4.11, "direct_absorption_at_589_nm_per_μm": 0, "efficiency_of_an_ideal_solar_cell_0.5_μm_thick_by_direct_absorption_percent": 0.1}, "ground_state": {"method": "r²SCAN", "program": "dft", "energy_above_hull_meV_per_atom": 0, "magnetic_order": "antiferromagnetic"}, "notes_on_the_results": {"notes": ["Every transition is moved up by 1.02 eV, which makes the least direct gap 3.80 eV, as in HSE06. The band gap in HSE06 is 3.74 eV, and without phonons nothing is absorbed between the two.", "The transition across r²SCAN's least direct gap is forbidden or nearly so: its Kane energy 2|p|²/m is under 0.01 eV. The first transition at that point whose mean Kane energy is 1 eV or more lies 0.36 eV higher.", "Some polarisation reaches 1 per μm at 3.86 eV, and at 4.03 eV all of them do, a spread of 0.16 eV. By axis, it is first reached at 3.87 eV along a, 3.98 eV along b and 4.03 eV along c.", "Up to 11 eV, the mean ε₂, smoothed by 0.1 eV, has peaks of 4.7 at 5.1 eV, 6.3 at 6.9 eV and 5.4 at 8.6 eV.", "The order of its spins splits polarisations that the given structure makes alike, so the spread of the onsets is unsure, and the birefringence may owe something to that order.", "The remaining notes are on the crystal's structure and ground state.", "Without a U, the gap in r²SCAN of a compound with moments on an open d shell can be several times too narrow."]}, "run_times": {"this_property": ["HSE06 single point with band energies (16 atoms, 24 k-points, bands at 5 k-points, spin-polarised): 37 s on 16 vCPUs (AMD EPYC).", "r²SCAN single point with independent-particle optics (16 atoms, 150 k-points, 75-point k-mesh for the optics, 172 bands, k·p interpolation between the k-points, spin-polarised): 89 s on 16 vCPUs (AMD EPYC).", "r²SCAN single point with independent-particle optics (16 atoms, 150 k-points, 1 k-point for the optics, 69 empty bands, spin-polarised): 49 s on 16 vCPUs (AMD EPYC).", "Together these used 47 vCPU-minutes."]}}